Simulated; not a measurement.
{"formula": "Cs3Li2UBr9", "space_group": "P-3m1", "property": "magnetic ground state among collinear orders", "method": {"name": "r²SCAN+U (U = 1 eV on uranium)", "program": "dft", "known_error": "On oxides and halides of Ce and uranium we have tested it on only two measured magnets, which are too few to give its error."}, "notes": ["The moments are spins alone, and a site's is that within a sphere whose radius is about 0.4 of its atom's shortest bond.", "The values with spin–orbit coupling rest on a further run, with no atom moved and the spins started along c. All the others leave it out. A small change in an actinide's spin doesn't show that the coupling matters little.", "The moments on uranium are the spins alone, without the orbital moment, which opposes the spin and is usually as large or larger. The real moments on uranium, and their order, may be quite different, or they may vanish.", "In our tests on UO₂, CeO₂ and CeF₃, the gap in r²SCAN+U was about 1 to 3 eV too narrow (against the measured gaps in Chen and Kaltsoyannis, J. Phys. Chem. C 126, 11426, 2022; Lukens et al., Chemical Science, 2023; and Itoh et al., Journal of Luminescence, 2009).", "With spin–orbit coupling a gap in r²SCAN+U is usually too narrow, so it needn't be nearer the real one than the gap without."], "caution": "Some of these results are doubtful; see the notes after them.", "structure": {"cell": {"a": 7.866, "c": 9.86}, "sites": [["Cs", "1a", 0, 0, 0], ["Cs", "2d", "1/3", "2/3", 0.3034], ["Li", "2d", "1/3", "2/3", 0.8981], ["U", "1b", 0, 0, 0.5], ["Br", "3e", 0.5, 0, 0], ["Br", "6i", 0.1666, 0.8334, 0.6635]], "relaxed_in": "r²SCAN+U (U = 1 eV on uranium)", "starting_structure": "a calculated one from the Alexandria database"}, "values": {"magnetic_order": "ferromagnetic", "kind_of_order_is_decided_in_this_method": false, "net_moment_μB_per_formula_unit": 2.0, "magnetisation_T": 0.044, "site_moments_μB": {"U": 1.96}, "with_spin_orbit": {"sizes_of_spin_moments_μB": {"U": 1.85}, "net_spin_moment_μB_per_formula_unit": 1.9}, "without_it_on_the_same_k_points": {"sizes_of_spin_moments_μB": {"U": 1.96}, "net_spin_moment_μB_per_formula_unit": 2.0}, "list_of_orders": [{"order": "spins opposed in 2/3 of the U–U pairs at 7.87 Å and none at 9.86 Å", "energy_meV_per_magnetic_atom": -0.3}, {"order": "spins opposed in 2/3 of the U–U pairs at 7.87 Å and all at 9.86 Å", "energy_meV_per_magnetic_atom": -0.3}, {"order": "spins opposed in none of the U–U pairs at 7.87 Å and all at 9.86 Å", "energy_meV_per_magnetic_atom": 0.0}, {"order": "parallel spins", "energy_meV_per_magnetic_atom": 0}]}, "ground_state": {"method": "r²SCAN+U", "program": "dft", "energy_above_hull_meV_per_atom": 16}, "notes_on_the_results": {"notes": ["By their coarse meshes of k-points, the list's energies can be several meV off.", "The magnetic order is undecided, since the lowest states are too close to rank with confidence. One of them has opposed spins and no net moment, and the values are for another. The spins lie 7.9 Å or more apart and hardly couple, so they would be paramagnetic at all but the lowest temperatures.", "No state is clearly lower than this one, of those found from five collinear starts. The list's distances and energies, per U, are from rougher runs with fewer k-points, on the structure relaxed from parallel spins. With the full k-points, and relaxed only where that promised a gain, the best other state lies 0.2 meV per U lower. That is so slight that parallel spins are shown by convention. The gap depends on the order: in r²SCAN+U and on the same k-points, another state, with opposed spins and no net moment, has a gap that is 0.09 eV wider. The list leaves out the state without moments, which lies at +1196.", "The electrons with a U may settle in several states, and this is the lowest that a search found in this cell."]}}